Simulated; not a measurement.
{"formula": "Cs2NiP2", "space_group": "Cmcm", "property": "electric field gradients and quadrupole couplings", "method": {"name": "r²SCAN+rVV10", "program": "our DFT code", "known_error": "In our tests on 74 crystals, 83 quadrupole couplings of various elements lay typically 10% from the measured ones, and within 25% four times in five, though small ones can be far off."}, "notes": ["The gradients are for atoms at rest. Vzz is the tensor's principal value of largest size. A coupling is the size of eQVzz/h, for the isotope's tabulated quadrupole moment Q (Stone, IAEA, INDC(NDS)-0833, 2021). A site's number counts its element's sites in the structure's order.", "The gradient at Ni is less sure than the known error says. In our repeats of gradients over 0.3 × 10²¹ V/m² that passed our other checks, our DFT code's and VASP's sizes differed by over a quarter at 17 of 48 sites of Ni and 12 of 44 of Ir, against 4% of all others."], "caution": "Some of these results are doubtful; see the notes after them.", "values": {"sites": {"Cs1": {"Vzz_1e21_V_per_m2": 7.3, "asymmetry": 0.85, "Vzz_axis": "along a", "isotope": "133Cs", "quadrupole_coupling_size_MHz": 0.605, "highest_NQR_line_MHz": 0.12}, "Cs2": {"Vzz_1e21_V_per_m2": 8.53, "asymmetry": 0.97, "Vzz_axis": "along b", "isotope": "133Cs", "quadrupole_coupling_size_MHz": 0.708, "highest_NQR_line_MHz": 0.136}, "Ni": {"Vzz_1e21_V_per_m2": -3.1, "asymmetry": 0.07, "isotope": "61Ni", "quadrupole_coupling_size_MHz": 12.1, "highest_NQR_line_MHz": 6.07}, "P": {"Vzz_1e21_V_per_m2": 6.08, "asymmetry": 0.17}}}, "structure": {"cell": {"a": 6.905, "b": 14.37, "c": 5.87}, "sites": [["Cs", "4c", 0, 0.2131, 0.25], ["Cs", "4c", 0, 0.5914, 0.25], ["Ni", "4a", 0, 0, 0], ["P", "8g", 0.1573, 0.9105, 0.25]], "relaxed_in": "r²SCAN+rVV10", "starting_structure": "a calculated one, made by putting other elements into a structure from the Materials Project or the Crystallography Open Database and relaxing it with the learned potential PET-OMat"}, "ground_state": {"method": "r²SCAN+rVV10", "program": "our DFT code", "energy_above_hull_meV_per_atom": 0, "magnetic_order": "none"}, "notes_on_the_results": {"notes": ["Where the asymmetry is near 1, Vzz's sign and axis say little.", "The remaining notes are on the crystal's structure and ground state.", "At its size, the gap in r²SCAN+rVV10 is typically 20 to 40% too narrow, by our tests, and can be under half the real one."]}, "run_times": {"this_property": ["Our DFT code, r²SCAN+rVV10 single point with electric field gradients (10 atoms, 128 k-points): 35 s on 4 vCPUs (Intel Xeon)."]}}